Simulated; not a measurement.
{"formula": "SrBi6O4(PO4)4", "space_group": "P-1", "property": "point defect", "of": {"defect": "interstitial H"}, "method": {"name": "HSE06 supercell at one k-point, with the atoms held where r²SCAN left them after a search in PBEsol, and corrected for its size", "program": "VASP 6.6.1, with our DFT code for the band gap and the permittivities, and pydefect 0.10.1 for the correction", "known_error": "Hydrogen's levels were 0.09 eV from measured ones on average in eight semiconductors, though in wide gaps it came out deep where a shallow state is also seen."}, "notes": ["Charges from +1 to −1 were calculated, in a supercell of 93 atoms whose images lie 10.1 Å apart. There, at one mean-value k-point, away from Γ, VASP relaxed eleven defect structures with PBEsol, and then, with r²SCAN, the best at each charge that the defect held. A relaxation stops, often at its first step in the second functional, once it is predicted to gain under 4 meV more in the first or 8 meV in the second, and that gain is counted. One that runs out of steps may have up to 50 meV left. The size correction (after Kumagai and Oba) uses a static permittivity of 17 to 58 by axis.", "Only its likeliest places were calculated, so a lower one may have been missed. Only the nearest neighbours are listed, so longer bonds may be left out.", "In such a compound of Bi, HSE06's gap may be too wide as well as too narrow, and the levels' depths err with it.", "The remaining notes are on the crystal's structure and ground state.", "With spin–orbit coupling a gap in r²SCAN is usually too narrow, so it needn't be nearer the real one than the gap without."], "structure": {"cell": {"a": 6.979, "b": 7.625, "c": 9.215, "alpha": 107.25, "beta": 93.22, "gamma": 112.18}, "sites": [["Sr", "1a", 0, 0, 0], ["Bi", "2i", 0.1941, 0.6954, 0.6731], ["Bi", "2i", 0.3322, 0.1262, 0.5102], ["Bi", "2i", 0.4352, 0.7892, 0.0837], ["P", "2i", 0.0475, 0.2684, 0.7581], ["P", "2i", 0.3456, 0.3982, 0.2576], ["O", "2i", 0.0477, 0.7891, 0.4142], ["O", "2i", 0.1228, 0.8269, 0.1556], ["O", "2i", 0.1288, 0.261, 0.2782], ["O", "2i", 0.1493, 0.5005, 0.8333], ["O", "2i", 0.2123, 0.1779, 0.76], ["O", "2i", 0.3226, 0.9057, 0.9011], ["O", "2i", 0.353, 0.3261, 0.0844], ["O", "2i", 0.3737, 0.6196, 0.314], ["O", "2i", 0.4449, 0.9702, 0.6343], ["O", "2i", 0.4805, 0.6218, 0.6457]], "relaxed_in": "r²SCAN", "starting_structure": "a measured one from the Crystallography Open Database"}, "values": {"host_band_gap_eV": 4.93, "stable_charges": [1, -1], "transition_levels": [{"charges": "+1/-1", "above_valence_band_eV": 3.7, "below_conduction_band_eV": 1.23}]}, "ground_state": {"method": "r²SCAN", "program": "our DFT code", "energy_above_hull_meV_per_atom": 0, "magnetic_order": "none"}, "notes_on_the_results": {"notes": ["VASP then ran HSE06 on four of the defect's structures and on the perfect cell, with the atoms held. Those are the states that were stable in r²SCAN or might become so, and the hybrid hasn't tested any other charge. The valence-band top is the perfect cell's highest level, moved by r²SCAN's step from its k-point to the true top, and the gap of 4.9 eV is HSE06's by our DFT code. These values leave out spin–orbit coupling, which narrows the ground state's gap by 0.55 eV.", "As the Fermi level rises through the gap, the defect's charge goes from +1 to −1. (+1/−1) lies 3.70 eV above the valence-band top and 1.23 eV below the conduction-band bottom. It takes more than one electron at once (negative U), and there the charge 0 lies 0.63 eV higher.", "Counting from the valence-band top, the study from r²SCAN's energies, in the same gap, has (+1/−1) at 3.61 eV.", "At a charge of +1, it has 2 O at 1.21 Å. At a charge of −1, it has 2 Bi at 1.97 to 2.23 Å and 2 O at 2.31 to 2.37 Å.", "The remaining notes are on the crystal's structure and ground state.", "Without spin–orbit coupling, a wide gap in r²SCAN of an oxide of Bi is typically within about 10% of the measured edge of absorption."]}, "run_times": {"this_property": ["Our DFT code, r²SCAN single point (31 atoms, 24 k-points): 7 s on 16 vCPUs (AMD EPYC).", "Our DFT code, HSE06 single point with band energies (31 atoms, 18 k-points, bands at 4 k-points): 3.6 min on 16 vCPUs (AMD EPYC).", "Our DFT code, r²SCAN single point with band energies (31 atoms, 60 k-points, bands at 4 k-points): 19 s on 16 vCPUs (AMD EPYC).", "Our DFT code, r²SCAN DFPT Γ-point phonons, permittivity and Born charges with their ground state (31 atoms, 24 k-points, further k-points of its own for the field's response): 2.0 min on 16 vCPUs (AMD EPYC).", "pydefect, finite-size charge corrections, 19 runs: 2 to 4 s each on 4 vCPUs, summing to 48 s.", "Its runs, timed or not, include those on the perfect crystal, and the semilocal search for the defect's structures."]}}